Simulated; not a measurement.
{"formula": "PbTe", "space_group": "Fm-3m", "property": "point defect", "of": {"defect": "Te on Pb's site"}, "method": {"name": "DD-RSH-CAM supercell at one k-point, with the atoms held where r²SCAN+rVV10 left them after a search in PBEsol, and corrected for its size", "program": "VASP 6.6.1, with our DFT code for the band gap and the permittivities, our DFT code for the step to the valence-band top, and pydefect 0.10.1 for the correction", "known_error": "This sort of defect wasn't checked systematically, but donors' levels deeper than 0.1 eV were 0.4 eV from measured ones on average, and anion vacancies' 0.2 eV. Any check of this hybrid's levels against measurement, here or in the notes, used r²SCAN's step from the supercell's highest filled level to the valence-band top. None was repeated with the hybrid's own step, which is used here. That step is calculated in our DFT code, and is taken to be the same in VASP."}, "notes": ["Charges from +2 to −2 were calculated, in a supercell of 54 atoms whose images lie 13.8 Å apart. There, at one mean-value k-point, away from Γ, VASP relaxed 19 defect structures with PBEsol, and then, with r²SCAN+rVV10, the best at each charge that the defect held. A relaxation stops, often at its first step in the second functional, once it is predicted to gain under 4 meV more in the first or 8 meV in the second, and that gain is counted. One that runs out of steps may have up to 50 meV left. The size correction (after Kumagai and Oba) uses a static permittivity of over 200.", "Only the nearest neighbours are listed, so longer bonds may be left out.", "The remaining notes are on the crystal's structure and ground state.", "The ground state's two gaps alone don't show whether spin–orbit coupling has inverted the bands.", "Without spin–orbit coupling, the gap in r²SCAN+rVV10 of a compound of Pb, Bi or Po can be far wider than the real one, as it is in PbTe and Bi₂Te₃.", "With spin–orbit coupling a gap in r²SCAN+rVV10 is usually too narrow, unless the bands are inverted, so it needn't be nearer the real one than the gap without."], "caution": "The crystal's structure or ground state is in some doubt; see the notes after the results.", "values": {"host_band_gap_eV": 0.93, "stable_charges": [2, 1, -2], "further_charges_may_be_stable": true, "transition_levels": [{"charges": "+2/+1", "above_valence_band_eV": 0.38, "below_conduction_band_eV": 0.55}, {"charges": "+1/-2", "above_valence_band_eV": 0.43, "below_conduction_band_eV": 0.5}]}, "structure": {"cell": {"a": 6.491}, "sites": [["Pb", "4a", 0, 0, 0], ["Te", "4b", 0.5, 0.5, 0.5]], "relaxed_in": "r²SCAN+rVV10", "starting_structure": "a calculated one from the Materials Project"}, "ground_state": {"method": "r²SCAN+rVV10", "program": "our DFT code", "energy_above_hull_meV_per_atom": 0, "magnetic_order": "none"}, "notes_on_the_results": {"notes": ["VASP then ran DD-RSH-CAM on five of the defect's structures and on the perfect cell, with the atoms held. Those are the states that were stable in r²SCAN or might become so, and the hybrid hasn't tested any other charge. The valence-band top is the perfect cell's highest level, moved by DD-RSH-CAM's own step from its k-point to the true top, and the gap of 0.9 eV is DD-RSH-CAM's by our DFT code. These values leave out spin–orbit coupling, which narrows the ground state's gap by 0.93 eV. The step from the perfect cell's highest filled level to the valence-band top is 0.34 eV, by two DD-RSH-CAM runs in our DFT code on r²SCAN+rVV10's structures: the perfect supercell at its one k-point, and the crystal's own cell on a k-mesh. Having only one k-point shifts that level, usually downwards through the exact exchange, and counting the step from it cancels that error. DD-RSH-CAM's share of exact exchange falls from 100% at short range to 4% at long range, which is the inverse of the crystal's electronic permittivity, and is half way between at 0.4 Å.", "As the Fermi level rises through the gap, the defect's charge goes from +2 to +1, then −2. (+2/+1) lies 0.38 eV above the valence-band top and 0.55 eV below the conduction-band bottom. (+1/−2) lies 0.43 eV above the valence-band top and 0.50 eV below the conduction-band bottom. It takes more than one electron at once, but there the charge 0 lies 0.03 eV higher and −1 lies 0.07 eV higher, so near that a negative U isn't shown.", "Counting from the valence-band top, the study from r²SCAN+rVV10's energies, in HSE06's gap of 1.1 eV, has (+2/+1) at 0.49 eV; (+1/−2) at 0.57 eV. That puts (+2/+1) 0.66 eV and (+1/−2) 0.58 eV below HSE06's conduction-band bottom.", "At a charge of +2, it has 6 Te at 2.91 to 3.37 Å, where Pb had 6 Te at 3.25 Å. At a charge of +1, with one unpaired electron and 60% of the atoms' spin on two Te, it has 6 Te at 2.89 to 3.43 Å, where Pb had 6 Te at 3.25 Å. At a charge of −2, it has 2 Te at 2.70 to 3.44 Å and 2 Pb at 3.09 to 3.16 Å, where Pb had 6 Te at 3.25 Å (of which 4 Te are now 3.70 to 4.64 Å away), and lies 1.7 Å off the site, and one Te atom has moved 1.0 Å away from the defect's site.", "The remaining notes are on the crystal's structure and ground state.", "The crystal's relaxation moved far from the starting structure.", "The crystal's relaxation began in space group Pnma with 8 atoms in the primitive cell, and ended within 0.03 Å of the higher symmetry of space group Fm-3m."]}, "run_times": {"this_property": ["Our DFT code, r²SCAN DFPT permittivity and Born charges with their ground state (2 atoms, 7×7×7 k-mesh, 11×11×11 k-mesh for the density and further k-points of its own for the field's response): 34 s on 4 vCPUs (AMD EPYC).", "Our DFT code, RPA@r²SCAN dielectric matrix at one q-point with its ground state (2 atoms, 2×2×2 k-mesh, 614 empty bands, 150 eV screening cutoff): 3 s on 4 vCPUs (AMD EPYC).", "Our DFT code, DD-RSH-CAM single point (2 atoms, 6×6×6 k-mesh): 8 s on 16 vCPUs (AMD EPYC).", "Our DFT code, DD-RSH-CAM's screened stand-in single point with band energies (2 atoms, 6×6×6 k-mesh, bands at 1 k-point): 15 s on 16 vCPUs (AMD EPYC).", "Our DFT code, r²SCAN single point, 2 runs (2 atoms): 3 s (8×8×8 k-mesh) and 6 s (5×5×5 k-mesh) on 4 vCPUs (Intel Xeon).", "Our DFT code, r²SCAN single point with band energies, 3 runs (2 atoms): from 3 s (5×5×5 k-mesh, bands at 47 k-points) to 6 s (5×5×5 k-mesh, bands at 13 k-points) on 4 vCPUs, summing to 13 s.", "Our DFT code, HSE06 single point with band energies (2 atoms, 6×6×6 k-mesh, bands at 1 k-point): 8 s on 16 vCPUs (AMD EPYC).", "Our DFT code, r²SCAN DFPT Γ-point phonons, permittivity and Born charges with their ground state (2 atoms, 7×7×7 k-mesh, 11×11×11 k-mesh for the density and further k-points of its own for the field's response): 46 s on 4 vCPUs (AMD EPYC).", "Our DFT code, r²SCAN DFPT Γ-point phonons with their ground state (2 atoms, 11×11×11 k-mesh): 12 s on 4 vCPUs (AMD EPYC).", "pydefect, finite-size charge corrections, 23 runs: 2 to 4 s each on 4 vCPUs (AMD EPYC), summing to 64 s.", "Our DFT code, DD-RSH-CAM single point of the perfect supercell for the step to the valence-band top (54 atoms, 1 k-point): 24 s on 16 vCPUs (Intel Xeon).", "Our DFT code, DD-RSH-CAM single point with band edges for the step to the valence-band top (2 atoms, 392 k-points): 7 s on 16 vCPUs (Intel Xeon).", "Its runs, timed or not, include those on the perfect crystal, and the semilocal search for the defect's structures."]}}